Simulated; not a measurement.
{"formula": "K2(SH)I", "space_group": "P2_1/m", "property": "orbital make-up of the electronic states", "method": {"name": "r²SCAN+rVV10, with Löwdin's projections of the states", "program": "our DFT code", "known_error": "In our tests on 61 crystals, our DFT code and VASP agreed within 0.05 eV on a centre and 1 point on a share nine times in ten, but another choice of orbitals often changes a share by 10 to 60% of itself, and typically moves a centre by 0.1 eV, or by 0.3 for an early metal's d and 0.7 for a metal's p."}, "notes": ["Our DFT code projects the states on free atoms' orbitals, made orthogonal by Löwdin's method, and our own script averages over energy, so counts and shares are approximate.", "A shell's centre is the mean energy of the middle 80% of its filled states, over all its element's atoms, and its marks are the means around their 10% and 90% points. Its count includes its share of the bonds, so a formally empty shell has one too.", "Energies are from the valence-band top, and states are counted down to −12 eV, or −17 for K 3p, S 3p and I 5p. A shell may have gaps between its marks, so its centre is a mean and needn't be a level. Weight in a distant band can pull a mark far out, and the centre too.", "The shares of the highest filled and the lowest empty state are means over any states that are degenerate with them. Those within 0.3 eV can differ, since a flatter band nearby can outweigh that state.", "These states are calculated without spin–orbit coupling, which would split I 5p.", "The remaining notes are on the crystal's structure and ground state.", "The gap in r²SCAN+rVV10 is typically 20 to 30% too narrow, by our tests."], "caution": "Some of these results are doubtful; see the notes after them.", "structure": {"cell": {"a": 6.817, "b": 4.916, "c": 9.201, "beta": 98.22}, "sites": [["K", "2e", 0.2151, 0.25, 0.3529], ["K", "2e", 0.2635, 0.25, 0.9022], ["H", "2e", 0.6308, 0.25, 0.7569], ["S", "2e", 0.7682, 0.25, 0.8777], ["I", "2e", 0.7205, 0.25, 0.3706]], "relaxed_in": "r²SCAN+rVV10", "starting_structure": "a calculated one, made by putting other elements into a structure from the Materials Project or the Crystallography Open Database and relaxing it with the learned potential PET-OMat"}, "values": {"filled_shells": {"K 3p": {"electrons_per_atom": 6.0, "centre_eV": -12.5, "lower_mark_eV": -12.7, "upper_mark_eV": -12.3}, "H 1s": {"electrons_per_atom": 0.8, "centre_eV": -6.66, "lower_mark_eV": -11.6, "upper_mark_eV": -3.8}, "S 3p": {"electrons_per_atom": 5.0, "centre_eV": -1.02, "lower_mark_eV": null, "upper_mark_eV": -0.2}, "I 5p": {"electrons_per_atom": 5.7, "centre_eV": -1.0, "lower_mark_eV": -1.4, "upper_mark_eV": -0.5}}, "shares_within_0.3_eV_of_the_valence_band_top_percent": {"S 3p": 85, "I 5p": 12, "the rest": 3}, "shares_within_0.3_eV_of_the_conduction_band_bottom_percent": {"H 1s": 5, "S 3p": 4, "I 5p": 1, "the rest": 90}, "shares_of_the_highest_filled_state_percent": {"S 3p": 81, "I 5p": 17, "the rest": 2}, "shares_of_the_lowest_empty_state_percent": {"H 1s": 4, "S 3p": 2, "the rest": 94}}, "ground_state": {"method": "r²SCAN+rVV10", "program": "our DFT code", "energy_above_hull_meV_per_atom": 5, "magnetic_order": "none"}, "notes_on_the_results": {"notes": ["Part of S 3p lies far down, among the s bands, which pull its lower mark down to −3.9 eV, so that isn't given as a value.", "The highest energy at which K 3p holds most of the states is −12.42 eV, and the next band begins 0.70 eV above that.", "The rest of the states lies in shells that aren't named, such as most elements' outer s, or in no orbital, as between the atoms. At the conduction-band bottom it is so large that the named shells are a poor description. Most metals' empty p shells aren't projected on, so their neighbours' counts and shares take in part of that weight.", "The remaining notes are on the crystal's structure and ground state.", "The crystal's relaxation moved far from the starting structure."]}, "run_times": {"this_property": ["Our DFT code, r²SCAN+rVV10 single point with density of states (10 atoms, 60 k-points, 594-point k-mesh for the density of states): 32 s on 16 vCPUs (Intel Xeon)."]}}